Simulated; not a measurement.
{"formula": "Fe2Mo3O8", "space_group": "Cmc2_1", "property": "the gap and the moments in a hybrid functional", "method": {"name": "a hybrid functional, starting from the crystal as relaxed in r²SCAN+U (U = 2.5 eV on Fe and 2.7 eV on Mo)", "program": "dft", "settings": {"hybrid": "r2SCAN0"}, "run_in": "r²SCAN0", "as_run": ["The DFT code calculated the crystal as relaxed in r²SCAN+U, with no atom moved and in its magnetic order, in r²SCAN0, which has 25% exact exchange at every range, with the rest of exchange and correlation from r²SCAN."], "in_general": "Bands and any moments are made self-consistent in the hybrid from the ground state's magnetic order, with atoms held and without spin–orbit coupling. The less a crystal screens, the more exact exchange it needs. In our tests against 125 nonmagnetic solids' measured gaps, HSE06 was mostly nearer where PBE0 gave under 5 eV, which averaged 0.5 too wide. PBE0 was nearer above. Beyond 6.5 eV both fell short. The DFT code gives the levels and the moments, and our own scripts find the band edges among them."}, "notes": ["The DFT code calculated the crystal as relaxed in r²SCAN+U, with no atom moved and in its magnetic order, in r²SCAN0, which has 25% exact exchange at every range, with the rest of exchange and correlation from r²SCAN."], "structure": {"cell": {"a": 5.778, "b": 10.014, "c": 10.13}, "sites": [["Fe", "4a", 0, 0.1684, 0], ["Fe", "4a", 0, 0.1685, 0.4403], ["Mo", "4a", 0, 0.3548, 0.7371], ["Mo", "8b", 0.2182, 0.4275, 0.2373], ["O", "4a", 0, 0.0152, 0.8528], ["O", "4a", 0, 0.1654, 0.6345], ["O", "4a", 0, 0.3333, 0.1218], ["O", "4a", 0, 0.4996, 0.3775], ["O", "8b", 0.2342, 0.2449, 0.8471], ["O", "8b", 0.2496, 0.0826, 0.1229]], "relaxed_in": "r²SCAN+U (U = 2.5 eV on Fe and 2.7 eV on Mo)", "starting_structure": "a measured one from the Crystallography Open Database"}, "values": {"band_gap_by_r²SCAN0_in_eV": 2.86}, "notes_on_the_results": {"notes": ["Band gap (r²SCAN0): 2.86 eV, indirect, from a point near k = (0.27, 0, 0) to the zone-boundary point k = (0.5, 0.5, 0.5). The least direct gap is 2.91 eV, at a point near k = (0.27, 0, 0). r²SCAN+U's own gap is 1.56 eV, from a point near k = (0.27, 0, 0) to Γ, and its least direct gap is 1.58 eV. Here k is in the reciprocal axes of the conventional cell.", "Moments in r²SCAN0: Fe2 3.36 (3.31 before), Fe1 3.50 (3.45 before) μB, with a net moment of 0.00 μB per formula unit."]}, "run_times": {"this_calculation": ["r²SCAN0 single point with band energies (26 atoms, 24 k-points, bands at 5 k-points, spin-polarised): 3.1 min on 16 vCPUs (AMD EPYC)."]}}